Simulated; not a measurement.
{"property": "charge levels of a point defect", "host": "α-Al₂O₃", "formula": "Al2O3", "space_group": "R-3c", "defect": "Fe on a site of Al", "symbol": "Fe_Al", "method": "The defects' values and the gaps are calculated by DFT, and not measured. The main ones are the hybrid HSE06's, with PBE0's and r²SCAN's beside them where those were obtained. The program is the DFT code, a plane-wave PAW code, at 420 eV, with one mean-value k-point in each supercell. In every functional the cell is held at r²SCAN's lattice, and the host's sites and the distances between them are r²SCAN's. At each charge r²SCAN relaxed many starts in the small cell (sites, bonds made or broken, spins and random moves), and the best of those in the main cell. HSE06 then relaxed the best few at the charges that might be stable, with further starts where a carrier might settle on one atom. PBE0, whose gap is wider, relaxed HSE06's lowest states again. Charged cells have Kumagai and Oba's correction (Phys. Rev. B 89, 195205), by our own code, with the static permittivity. Band edges are the perfect crystal's in the same functional, a hybrid's from a coarse mesh plus r²SCAN's change to a fine one, and they aren't shifted to the measured gap. As a check of the size, r²SCAN's lowest structures were relaxed again in the large cell. There is no spin–orbit coupling, dispersion term or vibrational energy. Each run's spin is collinear and fixed. Open shells with no net spin were tried only on dangling bonds in a covalent crystal, or where some moments had turned over by themselves. Holes on separate anions were mostly tried only with parallel spins, so their net spin is undecided.", "known_error": "Against 60 measured levels of pairs, most of them in Si and none a deep one in an oxide, this method's HSE06 missed by 0.09 eV on average and by at most 0.42, so close levels or spins may be in the wrong order, and 14 of the 60 came out metastable or at or beyond a band's edge. Against 18 measured binding energies HSE06 missed by 0.21 eV on average and by at most 0.74, nearly always binding too strongly. Other functionals' values weren't checked against measurements. Levels in wide-gap oxides and nitrides are probably less sure, since they move with the share of exact exchange. The large cell moved about 95% of r²SCAN's levels and bindings by 0.09 eV or less, though it tends to move a layered host's further. Searching 61 defects again, with three times the random moves, found a lower state in HSE06 for 5 of them, by 0.2 to 0.5 eV, and at 7 of 183 stable charges.", "definitions": "Each charge has the lowest sites, shape and spin that were found for it, so a level may join states on unlike sites. Levels are thermodynamic. Stable charges, structures and unlabelled values are HSE06's. A level at or just beyond an edge is of a localised state, and may lie inside the real gap, above all where HSE06's is too narrow. Another functional's values are for the same charges, from its own valence band, and may lie outside its own gap. They're left out where no such state was obtained in it, or its lowest isn't counted. A state isn't counted if a carrier has over 30% of its weight spread on the far half of the atoms, so shallow, hydrogen-like levels are missing, and such a donor or acceptor shows as charged across the gap. Nor is one in which the host breaks down at an extreme charge, by joining its anions with more holes than the parts bring or by further atoms leaving their sites, though most that have a milder charge's shape do count, as do most pairs with v_O at +2. Such states weren't searched in full. A state's energy is its cell's less the perfect cell's, with its electrons exchanged at the valence band's top and no reservoir for its atoms. Its nearest atoms are in Å from its middle. An atom's moment is the spin in its share of the cell, which can be a neighbour's dangling bond's. A small v is a vacancy.", "notes_with_values_in_HSE06_unless_they_name_another_method": [], "band_gap_eV": {"HSE06": 8.11, "PBE0": 8.86, "r2SCAN": 7.14}, "stable_charges_in_HSE06": [2, 1, 0, -1, -2], "charge_transition_levels": [{"transition": "(+2/+1)", "above_valence_band_eV": {"HSE06": 0.58, "PBE0": 0.94, "r2SCAN": 0.42, "r2SCAN_in_the_large_cell": 0.42}, "below_conduction_band_in_HSE06_eV": 7.53}, {"transition": "(+1/0)", "above_valence_band_eV": {"HSE06": 1.11, "PBE0": 1.49, "r2SCAN": 1.13, "r2SCAN_in_the_large_cell": 1.13}, "below_conduction_band_in_HSE06_eV": 7.0}, {"transition": "(0/-1)", "above_valence_band_eV": {"HSE06": 4.26, "PBE0": 4.63, "r2SCAN": 3.77, "r2SCAN_in_the_large_cell": 3.77}, "below_conduction_band_in_HSE06_eV": 3.85}, {"transition": "(-1/-2)", "above_valence_band_eV": {"HSE06": 7.54, "PBE0": 7.93, "r2SCAN": 6.58, "r2SCAN_in_the_large_cell": 6.58}, "below_conduction_band_in_HSE06_eV": 0.56}], "states": [{"method": "HSE06", "charge": 2, "stable_for_fermi_levels_eV": [0.0, 0.58], "net_spin_μB": 3, "structure": "One Fe lies on a 6-fold site of Al, with 6 O at 1.80 to 1.90 Å. Its largest moments, in μB, are 2.81 on Fe.", "energy_eV": {"HSE06": -3938.946}, "of_which_Kumagai_Oba_correction_eV": 0.788, "nearest_atoms": ["Fe 0.00 0.00 0.00", "O -0.73 1.40 0.86", "O -0.85 -1.33 0.86", "O 1.58 -0.07 0.86", "O -1.43 -0.03 -1.25", "O 0.69 1.26 -1.25", "O 0.74 -1.23 -1.25"], "next_state_found": {"method": "HSE06", "higher_by_eV": {"HSE06": 0.86}, "net_spin_μB": 5, "structure": "One Fe lies on a 6-fold site of Al, with 6 O at 1.82 to 2.33 Å. Its largest moments, in μB, are 3.54 on Fe, 0.53 on O, 0.39 on O and 0.23 on O."}}, {"method": "HSE06", "charge": 1, "stable_for_fermi_levels_eV": [0.58, 1.11], "net_spin_μB": 2, "structure": "One Fe lies on a 6-fold site of Al, with 6 O at 1.84 to 1.91 Å. Its largest moments, in μB, are 1.98 on Fe.", "energy_eV": {"HSE06": -3938.37}, "of_which_Kumagai_Oba_correction_eV": 0.228, "nearest_atoms": ["Fe 0.00 0.00 0.00", "O -0.89 -1.34 0.89", "O -0.73 1.46 0.90", "O 1.64 -0.09 0.89", "O 0.74 -1.23 -1.24", "O 0.71 1.26 -1.24", "O -1.45 0.00 -1.25"], "next_state_found": {"method": "HSE06", "higher_by_eV": {"HSE06": 0.1}, "net_spin_μB": 4, "structure": "One Fe lies on a 6-fold site of Al, with 6 O at 1.81 to 2.02 Å. Its largest moments, in μB, are 3.58 on Fe, 0.13 on O and 0.12 on O."}}, {"method": "HSE06", "charge": 0, "stable_for_fermi_levels_eV": [1.11, 4.26], "net_spin_μB": 5, "structure": "One Fe lies on a 6-fold site of Al, with 6 O at 1.92 to 2.07 Å. Its largest moments, in μB, are 4.26 on Fe, 0.13 on O, 0.13 on O and 0.13 on O.", "energy_eV": {"HSE06": -3937.265}, "of_which_Kumagai_Oba_correction_eV": 0, "nearest_atoms": ["Fe 0.00 0.00 0.00", "O 1.74 -0.11 0.80", "O -0.97 -1.45 0.80", "O -0.77 1.56 0.80", "O 0.76 -1.28 -1.44", "O 0.73 1.30 -1.44", "O -1.49 -0.02 -1.44"], "next_state_found": {"method": "HSE06", "higher_by_eV": {"HSE06": 0.91}, "net_spin_μB": 3, "structure": "One Fe lies on a 6-fold site of Al, with 6 O at 1.90 to 2.08 Å. Its largest moments, in μB, are 2.77 on Fe and 0.12 on O."}}, {"method": "HSE06", "charge": -1, "stable_for_fermi_levels_eV": [4.26, 7.54], "net_spin_μB": 4, "structure": "One Fe lies on a 6-fold site of Al, with 6 O at 1.95 to 2.16 Å. Its largest moments, in μB, are 3.64 on Fe.", "energy_eV": {"HSE06": -3933.01}, "of_which_Kumagai_Oba_correction_eV": 0.109, "nearest_atoms": ["Fe 0.00 0.00 0.00", "O -0.77 1.61 0.78", "O -1.00 -1.54 0.78", "O 1.84 -0.15 0.78", "O 0.80 -1.31 -1.50", "O -1.51 -0.04 -1.53", "O 0.77 1.32 -1.53"]}, {"method": "HSE06", "charge": -2, "stable_for_fermi_levels_eV": [7.54, 8.11], "net_spin_μB": 3, "structure": "One Fe lies on a 6-fold site of Al, with 6 O at 2.02 to 2.29 Å. Its largest moments, in μB, are 2.79 on Fe.", "energy_eV": {"HSE06": -3925.466}, "of_which_Kumagai_Oba_correction_eV": 0.583, "nearest_atoms": ["Fe 0.00 0.00 0.00", "O 1.90 -0.14 0.66", "O -0.83 1.72 0.66", "O -1.08 -1.58 0.66", "O 0.76 1.35 -1.69", "O 0.79 -1.33 -1.69", "O -1.55 -0.01 -1.69"]}], "search": {"charges_tried": [-4, -3, -2, -1, 0, 1, 2, 3], "r2SCAN_relaxations_in_the_small_cell": 460, "r2SCAN_relaxations_in_the_main_cell": 48, "HSE06_relaxations": 21}, "host_crystal": {"lattice": "relaxed in r²SCAN", "primitive_cell_Å": ["-4.7587 0.0000 0.0000", "2.3794 -4.1212 0.0000", "-2.3794 1.3737 4.3315"], "atoms_Å": ["Al -4.7587 0.0000 1.9243", "Al 0.0000 -2.7474 2.4072", "Al -2.3794 -1.3737 0.2415", "Al -2.3794 -1.3737 4.0901", "O -3.3008 0.0000 3.2487", "O -1.4579 -2.7474 1.0829", "O -3.1083 -2.8586 3.2487", "O -1.6504 0.1112 1.0829", "O -0.7289 -1.2626 3.2487", "O -4.0298 -1.4849 1.0829"], "static_permittivity_in_r2SCAN_xx_yy_zz": [9.3, 9.3, 11.3], "supercells": {"small": {"atoms": 80, "nearest_image_Å": 9.5}, "main": {"atoms": 190, "nearest_image_Å": 12.7, "matrix": [[-2, -3, -1], [0, 2, -1], [3, 0, -1]], "k_point": [0.23, -0.23, -0.25]}, "large": {"atoms": 380, "nearest_image_Å": 16.1}}}, "run_times": ["search of many r²SCAN relaxations, four at a time, in the small cell, 8 runs (80 atoms): 374 to 2,702 s each on 16 vCPUs (AMD EPYC).", "r²SCAN relaxation, in the main cell, 49 runs: 32 to 289 s each on 8 vCPUs (AMD EPYC, Intel Xeon).", "HSE06 band edges, in the primitive cell (10 atoms): 9 s on 32 vCPUs (AMD EPYC).", "r²SCAN band edges, in the primitive cell, 2 runs (10 atoms): 8 to 29 s each on 32 vCPUs (AMD EPYC).", "HSE06 relaxation, in the main cell, 22 runs: 5 to 22 s each on one H100.", "r²SCAN relaxation, in the large cell: 32 s on 32 vCPUs (AMD EPYC).", "r²SCAN relaxation, in the large cell, 5 runs: 7 to 10 s each on one H100.", "PBE0 relaxation, in the main cell, 6 runs: 6 to 17 s each on one H100.", "PBE0 band edges, in the primitive cell (10 atoms): 10 s on 32 vCPUs (AMD EPYC)."]}